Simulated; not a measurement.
{"formula": "Ag2VO2(PO4)", "space_group": "C2/m", "property": "large polarons", "method": {"name": "r²SCAN, by Fröhlich's model and Feynman's solution of it, from the band masses, the Born charges and the vibrations at Γ", "program": "dft", "known_error": "In our tests on six simple semiconductors and halides, the electrons' coupling lay within 20% of the value that follows from measurements in five (listed by Devreese, arXiv:cond-mat/0004497) and was half of it in CuCl (whose measured phonon we took from memory), and holes, edges of d or f bands and compounds of Pb, Bi or Po weren't tested."}, "notes": ["Masses are in electron masses, at the polar phonons' energy from each band edge, and α is the Fröhlich coupling. The model leaves out short-range forces, which can trap a carrier whatever its α.", "Here k is in the reciprocal vectors of the cell that is given.", "The remaining notes are on the crystal's structure and ground state.", "r²SCAN puts Cu's and Ag's filled d levels too high, so such a compound's gap is typically 0.8 to 1.5 eV too narrow, and can close."], "caution": "Some of these results are doubtful; see the notes after them.", "structure": {"cell": {"a": 12.331, "b": 6.251, "c": 6.332, "beta": 90.43}, "sites": [["Ag", "8j", 0.1184, 0.2443, 0.1167], ["V", "4i", 0.3838, 0, 0.4111], ["P", "4i", 0.1523, 0, 0.6488], ["O", "4i", 0.0945, 0, 0.8614], ["O", "4i", 0.2769, 0, 0.678], ["O", "4i", 0.2979, 0, 0.2153], ["O", "4i", 0.4934, 0, 0.7062], ["O", "8j", 0.1186, 0.1983, 0.519]], "relaxed_in": "r²SCAN", "starting_structure": "a measured one from the Crystallography Open Database"}, "values": {"electron_frohlich_coupling": 9.92, "electron_polaron_binding_meV": null, "electron_polaron_mass_m_e": null, "hole_frohlich_coupling": 7.56, "hole_polaron_binding_meV": null, "hole_polaron_mass_m_e": null, "mean_longitudinal_polar_phonon_meV": 36}, "ground_state": {"method": "r²SCAN", "program": "dft", "energy_above_hull_meV_per_atom": 0, "magnetic_order": "none"}, "notes_on_the_results": {"notes": ["ε∞ is 4.59 and ε₀ is 17.4, and 1/ε∞ − 1/ε₀, as a mean over directions, is 0.155. The longitudinal polar modes that screen most lie between 9 and 134 meV. One mean stands for them only roughly.", "Electrons, at a point near k = (0.07, 0.45, −0.29): the conductivity mass is 4.9, and α uses ⟨√m⟩² = 7.9. Summed over the polar modes, α is 9.92, and with a mean phonon of 34 meV the length √(ħ/2mω) is 3.7 Å. The polaron is bound by 456 meV, and its mass is 1300. With the band's anisotropy, the coupling adds to the polaron's mass, to first order, as α = 16.27 would in a round band. By direction and band, the masses run from about 1.7 to 55 or more, so one mass stands for them only roughly. The polaron's binding and mass count as no value, since so strongly coupled a carrier may well trap itself and hop, which a large polaron's model doesn't describe.", "Holes, at the zone-boundary point k = (1, 0, 0): the conductivity mass is 5.1, and α uses ⟨√m⟩² = 4.8. Summed over the polar modes, α is 7.56, and with a mean phonon of 36 meV the length √(ħ/2mω) is 4.7 Å. The polaron is bound by 321 meV, and its mass is 150. With the band's anisotropy, the coupling adds to the polaron's mass, to first order, as α = 8.66 would in a round band. By direction and band, the masses run from about 2.7 to 18 or more, so one mass stands for them only roughly. The polaron's binding and mass count as no value, since so strongly coupled a carrier may well trap itself and hop, which a large polaron's model doesn't describe. Another valley at a point near k = (0, 0.37, 0), 0.07 eV further from the gap, is left out.", "Each band within 0.12 eV of an edge is calculated out to 0.4 Å⁻¹ from it, and interpolated smoothly between the calculated directions. The conductivity mass is from the carriers' mean squared speed in those bands, by Boltzmann's weights. Their kT is set to two fifths of the phonons' energy, so that a parabolic band's current would be carried at that energy.", "For the coupling and the range of masses, a band is taken as a parabola in each direction, which understates α and the polaron's mass where it flattens further out. Where it doesn't reach the phonons' energy, the parabola is fitted where it comes nearest to that, and is rough. In the coupling, a split-off band counts by its Boltzmann factor at 300 K, or is left out if it's over 0.04 eV away and flat in some direction. A polaron's mass is the conductivity mass times the factor that Feynman's whole solution gives for the ellipsoid that best fits its band.", "The lowest vibration at Γ, at 6i cm⁻¹, is too near zero to tell whether the crystal would distort."]}, "run_times": {"this_property": ["r²SCAN DFPT Γ-point phonons, permittivity and Born charges with their ground state (20 atoms, 72 k-points, further k-points of its own for the field's response): 73 s on 16 vCPUs (AMD EPYC).", "r²SCAN DFPT Γ-point phonons with their ground state (20 atoms, 240 k-points): 2.1 min on 16 vCPUs (AMD EPYC).", "r²SCAN single point with band energies, 2 runs (20 atoms, 36 k-points): 12 s (bands at 105 k-points) and 31 s (bands at 393 k-points) on 16 vCPUs.", "r²SCAN single point with band energies, 4 runs (20 atoms, 36 k-points): from 12 s (bands at 1 k-point) to 13 s (bands at 15 k-points) on 4 vCPUs (AMD EPYC), summing to 50 s.", "Together these used 68 vCPU-minutes."]}}